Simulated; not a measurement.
{"formula": "Bi2O3", "space_group": "P2_1/c", "property": "sound speeds, the Debye temperature, and rough estimates of the thermal conductivity", "method": {"name": "Christoffel's equation for sound, starting from the crystal as relaxed in rVV10", "program": "VASP 6.6.1", "run_in": "rVV10", "by_quantity": ["Debye temperature, longitudinal speed of sound, transverse speed of sound: rVV10, from the elastic constants"], "in_general": "The elastic constants, from strained cells in the ground state's own method, give the speeds and the Debye temperature. Cahill's model gives the conductivity of a glass, and Slack's formula a rough one for the crystal, with no scattering calculated and the anharmonicity guessed from Poisson's ratio. In our test on 51 measured crystals, with r²SCAN's elastic constants, Slack's was typically off by a factor of 2.6, either way. The ground state's own program gives the stresses. Our own scripts fit the elastic constants to them, and apply the published formulas."}, "values": {"longitudinal_sound_speed_of_a_polycrystal_in_km/s": 3.44, "shear_sound_speed_of_a_polycrystal_in_km/s": 1.85, "Debye_mean_of_the_sound_speeds_in_km/s": 2.04, "highest_sound_speed_in_any_direction_in_km/s": 4.07, "lowest_sound_speed_in_any_direction_in_km/s": 1.43, "acoustic_impedance_of_a_polycrystal_in_MRayl": 31.3, "Debye_temperature_from_the_elastic_constants_in_K": 236, "least_lattice_thermal_conductivity_at_300_K_by_Cahill's_model_in_W/(m_K)": 0.57, "lattice_thermal_conductivity_at_300_K_by_Slack's_formula_in_W/(m_K)": 1.5}, "structure": {"cell": {"a": 5.978, "b": 8.191, "c": 7.528, "beta": 112.31}, "sites": [["Bi", "4e", 0.0231, 0.1884, 0.3663], ["Bi", "4e", 0.4617, 0.5433, 0.7249], ["O", "4e", 0.2285, 0.5338, 0.9839], ["O", "4e", 0.2645, 0.5528, 0.3771], ["O", "4e", 0.2772, 0.2053, 0.2057]], "relaxed_in": "rVV10", "starting_structure": "a measured one from the Crystallography Open Database"}, "notes_on_the_results": {"notes": ["Sound, from the elastic constants by VASP's rVV10: in a polycrystal 3.44 km/s lengthwise and 1.85 in shear, from a bulk modulus of 66.1 GPa, a shear modulus of 31.2 GPa and a density of 9.07 g/cm³. Its acoustic impedance is 31.3 MRayl.", "The three waves' speeds in km/s are 3.46, 2.17 and 1.86 along a; 3.02, 2.24 and 1.67 along b; 3.70, 1.87 and 1.67 along c. Over all directions they range from 1.43 to 4.07.", "Debye temperature: 236 K, from a mean speed of 2.04 km/s, which is over the single crystal's directions and weights the slowest waves most.", "Cahill's model gives 0.57 W/(m K) at 300 K for the conductivity that its lattice would have as a glass, which is roughly the least that it could have.", "Slack's formula gives 1.5 W/(m K) at 300 K, for 20 atoms in the primitive cell and a Grüneisen parameter of 1.75, which is only guessed from Poisson's ratio, 0.30. No scattering of phonons was calculated."]}, "run_times": {"this_calculation": ["The learned potential PET-OMat, finite-difference Hessian to precondition DFT's relaxation, 9 runs (20 atoms): 9 to 12 s each on 4 vCPUs (Intel Xeon), summing to 97 s.", "VASP, rVV10 relaxation in a fixed cell for the elastic constants, 9 runs (20 atoms, 60 k-points): from 3.7 min (2 steps) to 13 min (5 steps) on 32 vCPUs, summing to 69 min.", "Together these used 37 vCPU-hours."]}}